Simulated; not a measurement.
{"formula": "GeSi7O16", "space_group": "P3_121", "property": "phonon spectrum", "method": {"name": "harmonic phonons by finite displacements in r²SCAN", "program": "The DFT code for the forces and phonopy 4.13 for the interpolation, with our own scripts for the force constants and sums", "known_error": "In our tests of r²SCAN on insulators without moments, the highest optical frequency at Γ, without any longitudinal shift, was typically 1.3% from the measured one (91 crystals) and the entropy at 298 K 1.2% (62), with nine in ten within about 6 and 4%, but one soft polar mode was 30% too low."}, "notes": ["The force constants are from frozen waves at 4 distinct wavevectors, on a superlattice that is at least 19 Å across.", "The LO–TO splitting is from Born charges and ε∞ found by perturbation theory with r²SCAN.", "The optical frequencies at Γ are without the shift of the longitudinal modes.", "The sums over the modes are given whether or not the crystal survives to each temperature, and leave out anharmonicity and thermal expansion.", "An instability between the calculated wavevectors could be missed, as could a weak one to a uniform strain.", "The Debye temperature is that of a Debye spectrum with the same mean frequency, and can lie far from the usual one, which rests on the sound waves.", "The dispersion's lines are in the reciprocal axes of the conventional cell, and run from Γ up to the wave that doubles the primitive cell. A point with * is interpolated, which is least sure for the lowest branches, and can make a real mode imaginary. At ζ = 0 the longitudinal modes have their shift for that direction. Only the lowest and the highest modes are listed, and … stands for the rest.", "The remaining notes are on the crystal's structure and ground state.", "The gap in r²SCAN is typically 20 to 30% too narrow, by our tests."], "values": {"has_imaginary_modes": false, "highest_frequency_cm-1": 1223, "optical_frequencies_at_gamma_cm-1": [53, 61, 61, 62, 69, 69, 73, 73, 73, 74, 116, 116, 116, 122, 122, 123, 126, 126, 131, 131, 134, 134, 137, 144, 148, 148, 153, 164, 168, 168, 172, 172, 174, 180, 180, 186, 186, 187, 203, 211, 216, 216, 220, 228, 228, 244, 244, 246, 247, 249, 249, 264, 265, 265, 267, 267, 267, 279, 288, 288, 294, 294, 300, 300, 304, 307, 308, 308, 319, 321, 321, 337, 337, 338, 342, 344, 344, 354, 354, 358, 358, 359, 363, 363, 370, 391, 391, 397, 401, 401, 403, 405, 414, 414, 415, 415, 415, 422, 423, 423, 428, 430, 430, 435, 435, 436, 442, 442, 446, 449, 449, 451, 451, 458, 463, 463, 474, 484, 494, 494, 500, 514, 514, 517, 555, 555, 570, 587, 587, 617, 617, 636, 646, 646, 654, 674, 674, 674, 692, 692, 693, 718, 718, 732, 738, 743, 743, 775, 775, 781, 788, 791, 791, 795, 795, 798, 798, 800, 800, 805, 813, 813, 828, 828, 838, 997, 1007, 1007, 1009, 1009, 1012, 1017, 1020, 1020, 1057, 1059, 1059, 1061, 1061, 1061, 1066, 1067, 1067, 1069, 1076, 1076, 1078, 1080, 1080, 1084, 1089, 1114, 1114, 1119, 1119, 1126, 1140, 1149, 1149, 1150, 1150, 1157, 1166, 1166, 1171, 1172, 1183, 1183, 1189, 1192, 1192, 1201, 1201], "highest_longitudinal_frequency_at_gamma_cm-1": 1223, "frequencies_at_zone_boundary_cm-1": {"A": [46, 46, 76, 76, 77, 80, 84, 84, 84, 89, 89, 93, 97, 97, 100, 102, 102, 106, 110, 119, 119, 122, 122, 125, 129, 130, 133, 133, 135, 136, 136, 140, 146, 146, 186, 186, 199, 200, 200, 202, 207, 211, 211, 219, 221, 221, 229, 229, 240, 240, 249, 249, 250, 257, 257, 264, 267, 267, 273, 274, 280, 280, 281, 293, 298, 298, 305, 305, 307, 311, 315, 321, 321, 325, 325, 329, 329, 332, 333, 354, 354, 356, 356, 363, 363, 363, 369, 386, 386, 396, 396, 401, 404, 405, 411, 411, 412, 416, 416, 421, 423, 423, 426, 426, 426, 429, 429, 435, 435, 435, 443, 443, 451, 451, 454, 455, 455, 460, 460, 462, 491, 507, 507, 512, 512, 514, 536, 536, 582, 582, 582, 593, 612, 620, 623, 623, 653, 653, 679, 679, 682, 688, 694, 694, 707, 733, 734, 734, 745, 745, 777, 777, 780, 785, 789, 789, 794, 794, 801, 804, 804, 813, 813, 814, 817, 821, 825, 825, 1001, 1001, 1007, 1014, 1014, 1014, 1016, 1021, 1021, 1058, 1059, 1059, 1061, 1061, 1063, 1066, 1066, 1066, 1075, 1077, 1080, 1080, 1081, 1081, 1096, 1096, 1120, 1120, 1120, 1124, 1142, 1142, 1148, 1150, 1152, 1152, 1168, 1168, 1176, 1181, 1182, 1182, 1185, 1185, 1185, 1191, 1217, 1217], "M": [52, 54, 66, 71, 73, 79, 80, 84, 85, 86, 89, 90, 96, 100, 101, 102, 105, 108, 116, 120, 130, 131, 133, 134, 141, 145, 151, 158, 158, 162, 163, 167, 168, 173, 178, 182, 184, 188, 188, 189, 206, 207, 210, 213, 219, 219, 221, 225, 225, 226, 236, 236, 241, 242, 246, 257, 258, 261, 268, 271, 272, 279, 281, 289, 290, 291, 293, 294, 300, 306, 311, 313, 315, 317, 321, 330, 338, 341, 344, 348, 365, 366, 371, 371, 374, 377, 389, 391, 394, 396, 397, 400, 400, 404, 405, 405, 408, 409, 409, 415, 419, 422, 424, 425, 426, 429, 429, 433, 434, 438, 441, 444, 445, 450, 451, 453, 461, 469, 478, 479, 493, 496, 506, 519, 530, 535, 540, 543, 558, 570, 576, 584, 604, 610, 629, 633, 640, 658, 669, 671, 680, 683, 687, 717, 719, 726, 730, 736, 740, 753, 775, 775, 784, 789, 792, 794, 797, 799, 800, 802, 806, 809, 812, 814, 815, 818, 818, 826, 998, 1007, 1008, 1009, 1011, 1015, 1020, 1022, 1024, 1057, 1059, 1059, 1060, 1062, 1064, 1066, 1068, 1069, 1074, 1077, 1078, 1078, 1082, 1082, 1095, 1104, 1111, 1120, 1124, 1125, 1140, 1145, 1147, 1152, 1154, 1159, 1161, 1165, 1173, 1178, 1180, 1185, 1186, 1187, 1193, 1196, 1197, 1210], "L": [55, 57, 61, 62, 68, 76, 77, 80, 87, 88, 99, 102, 102, 105, 105, 105, 112, 112, 114, 115, 121, 122, 124, 124, 135, 141, 152, 152, 160, 161, 166, 170, 170, 174, 183, 185, 192, 193, 196, 196, 203, 203, 210, 213, 216, 216, 220, 224, 229, 232, 233, 236, 243, 244, 246, 251, 259, 261, 264, 265, 267, 276, 278, 281, 284, 293, 295, 298, 301, 305, 309, 313, 317, 322, 323, 337, 344, 344, 345, 348, 367, 367, 369, 374, 377, 381, 385, 385, 387, 394, 394, 397, 400, 402, 403, 407, 408, 412, 412, 413, 414, 418, 421, 423, 431, 432, 435, 436, 436, 440, 442, 442, 443, 444, 456, 459, 459, 460, 461, 462, 501, 512, 512, 522, 525, 532, 542, 542, 562, 578, 582, 589, 602, 606, 615, 616, 651, 658, 666, 672, 676, 686, 711, 712, 718, 720, 732, 740, 742, 746, 773, 780, 780, 788, 791, 791, 796, 799, 802, 803, 805, 809, 811, 812, 819, 820, 822, 823, 1002, 1002, 1009, 1009, 1009, 1015, 1022, 1022, 1024, 1059, 1059, 1061, 1061, 1063, 1064, 1064, 1066, 1066, 1074, 1074, 1080, 1080, 1081, 1081, 1099, 1100, 1111, 1118, 1124, 1125, 1146, 1148, 1148, 1149, 1154, 1154, 1164, 1166, 1170, 1173, 1182, 1185, 1186, 1190, 1193, 1196, 1200, 1209]}, "dispersion_cm-1": {"(ζ, 0, 0)": {"ζ = 0": [0, 0, 0, 53, 61, 61, 62, 69, 69, 73, 73, 73, 74, 116, 116, 116, 122, 122, 123, 126, 126, 131, 131, "…", 1191, 1192, 1200, 1201, 1214], "ζ = 1/4*": [32, 41, 50, 61, 65, 68, 69, 75, 76, 77, 81, 83, 86, 109, 112, "…", 1192, 1192, 1195, 1199, 1212], "ζ = 1/2": [52, 54, 66, 71, 73, 79, 80, 84, 85, 86, 89, 90, 96, 100, 101, "…", 1187, 1193, 1196, 1197, 1210]}, "(ζ, ζ, 0)": {"ζ = 0": [0, 0, 0, 53, 61, 61, 62, 69, 69, 73, 73, 73, 74, 116, 116, 116, 122, 122, 123, 126, 126, 131, 131, "…", 1191, 1192, 1200, 1201, 1214], "ζ = 1/3*": [59, 60, 60, 71, 78, 78, 81, 87, 87, 91, 93, 98, 98, 103, 104, 104, 111, 113, 113, 122, 122, 122, "…", 1178, 1192, 1193, 1193, 1196, 1196, 1207], "ζ = 1/2": [52, 54, 66, 71, 73, 79, 80, 84, 85, 86, 89, 90, 96, 100, 101, "…", 1187, 1193, 1196, 1197, 1210]}, "(0, 0, ζ)": {"ζ = 0": [0, 0, 0, 53, 61, 61, 62, 69, 69, 73, 73, 73, 74, 116, 116, 116, 122, 122, 123, 126, 126, 131, 131, 134, 134, "…", 1183, 1183, 1189, 1192, 1192, 1201, 1201, 1223], "ζ = 1/4*": [29, 38, 46, 52, 68, 74, 74, 75, 76, 77, 84, 85, 86, 104, 105, 109, "…", 1189, 1191, 1192, 1210, 1222], "ζ = 1/2": [46, 46, 76, 76, 77, 80, 84, 84, 84, 89, 89, 93, 97, 97, 100, 102, 102, 106, 110, 119, 119, 122, 122, "…", 1182, 1182, 1185, 1185, 1185, 1191, 1217, 1217]}}, "density_of_states": {"bin_width_cm-1": 100, "percent_of_modes": [6, 12, 13, 11, 13, 5, 5, 7, 4, 0, 11, 10, 1]}, "mean_frequency_cm-1": 549, "mean_frequency_by_element_cm-1": {"Ge": 311, "Si": 605, "O": 540}, "debye_temperature_of_the_mean_frequency_K": 1053, "widest_gap_cm-1": 159, "branch_groups": [{"branches": 120, "range_cm-1": [0, 484], "kinetic_energy_percent": {"O": 74, "Si": 21}}, {"branches": 30, "range_cm-1": [490, 753], "kinetic_energy_percent": {"O": 48, "Si": 46}}, {"branches": 18, "range_cm-1": [772, 838], "kinetic_energy_percent": {"Si": 80, "O": 20}}, {"branches": 9, "range_cm-1": [997, 1024], "kinetic_energy_percent": {"O": 77, "Si": 21}}, {"branches": 21, "range_cm-1": [1057, 1126], "kinetic_energy_percent": {"O": 78, "Si": 22}}, {"branches": 18, "range_cm-1": [1140, 1223], "kinetic_energy_percent": {"O": 79, "Si": 21}}], "zero_point_energy_meV_per_atom": 102.1, "vibrational_free_energy_meV_per_atom": {"50 K": 102, "100 K": 101, "200 K": 94, "298 K": 82, "600 K": 16, "1000 K": -121}, "vibrational_entropy_J_per_K_mol_atoms": {"50 K": 1.0, "100 K": 3.5, "200 K": 9.2, "298 K": 14.4, "600 K": 27.1, "1000 K": 38.4}, "isochoric_heat_capacity_J_per_K_mol_atoms": {"50 K": 2.1, "100 K": 5.5, "200 K": 11.2, "298 K": 15.0, "600 K": 20.9, "1000 K": 23.3}, "isochoric_specific_heat_at_298_K_J_per_g_K": 0.685, "mean_on_site_force_constant_N_per_m": {"Ge": 662, "Si": 777, "O": 404}, "rms_displacement_along_one_axis_at_298_K_Å": {"Ge": 0.078, "Si": 0.076, "O": 0.106}, "rms_displacement_along_one_axis_at_0_K_Å": {"Ge": 0.037, "Si": 0.042, "O": 0.06}, "rms_displacement_by_axis_at_298_K_Å": {"Ge": {"c": 0.075, "perpendicular to c": 0.079}, "Si": {"c": 0.073, "perpendicular to c": 0.077}, "O": {"c": 0.104, "perpendicular to c": 0.107}}}, "structure": {"cell": {"a": 9.863, "c": 10.869}, "sites": [["Ge", "3a", 0.2342, 0, "1/3"], ["Si", "3a", 0.7353, 0, "1/3"], ["Si", "3b", 0.236, 0, "5/6"], ["Si", "3b", 0.7286, 0, "5/6"], ["Si", "6c", 0.2319, 0.5015, 0.3364], ["Si", "6c", 0.2345, 0.501, 0.8372], ["O", "6c", 0.0569, 0.8515, 0.28], ["O", "6c", 0.0657, 0.3689, 0.7857], ["O", "6c", 0.0721, 0.3667, 0.2747], ["O", "6c", 0.0735, 0.8663, 0.7739], ["O", "6c", 0.1336, 0.7057, 0.6092], ["O", "6c", 0.1417, 0.7081, 0.1136], ["O", "6c", 0.2057, 0.6379, 0.3937], ["O", "6c", 0.2106, 0.6373, 0.8961]], "relaxed_in": "r²SCAN", "starting_structure": "an ordered model of a disordered alloy, made by putting other elements into a structure from the Materials Project or the Crystallography Open Database and relaxing it with the learned potential PET-OMat"}, "ground_state": {"method": "r²SCAN", "program": "dft", "energy_above_hull_meV_per_atom": 13, "magnetic_order": "none"}, "notes_on_the_results": {"notes": ["The zone's boundary is listed only where a wave doubles the cell. The softest mode there has 55% of its kinetic energy on O, 32% on Si and 13% on Ge, and moves the atoms mostly perpendicular to c. O moves furthest."]}, "run_times": {"this_property": ["r²SCAN single point, 331 runs: from 39 s (72 atoms, 48 k-points) to 2.5 min (144 atoms, 24 k-points) on 16 vCPUs (AMD EPYC), summing to 9.3 h.", "r²SCAN DFPT permittivity and Born charges with their ground state (72 atoms, 18 k-points, further k-points of its own for the field's response): 70 s on 16 vCPUs (AMD EPYC).", "phonopy, phonon spectrum and thermal properties from given force constants (72 atoms): 22 s on 4 vCPUs (AMD EPYC).", "phonopy, phonon density of states from given force constants (72 atoms): 10 s on 4 vCPUs (AMD EPYC).", "phonopy, phonon dispersion from given force constants (72 atoms): 3 s on 4 vCPUs (AMD EPYC).", "Together these used 149 vCPU-hours."]}}